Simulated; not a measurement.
{"formula": "CuPSe", "space_group": "Pnma", "property": "lattice thermal conductivity", "of": {"temperature_K": 300}, "method": {"name": "the phonons' Boltzmann equation with three-phonon, four-phonon and isotope scattering but none by electrons, and wave-like tunnelling between branches, on forces from r²SCAN", "program": "The DFT code, phono3py 4.13 and FourPhonon 1.3, with our own scripts for the force constants", "known_error": "In our test on six metals, against the lattice's part in published calculations that have the electrons' scattering, three came within 15% and three were about 2 to 4 times too high, and four carbides and nitrides that we checked for their high values were 4 to 9 times too high."}, "notes": ["The crystal is taken as perfectly ordered, and any mixing of its elements on one kind of site, as in a solid solution, would usually lower the conductivity, and greatly if their masses differ widely.", "The conductivity is a mean over directions, for the perfect lattice as it is at 0 K, whether or not that survives to this temperature.", "The force constants were fitted to the forces in 118 randomly displaced supercells, without the long-range forces of Born charges, which need a gap.", "In r²SCAN the crystal has no gap, or one of under 0.1 eV. Heat that electrons carry, which is most of a good metal's, is left out, and so is their scattering of phonons. In our test, InAs, InSb and black phosphorus, whose calculated gaps are under 0.1 eV, came within 13% of their measured conductivities. Cu, TiC and θ-TaN came within 15% of the lattice's part in published calculations that have that scattering, but W was 4 times as high. Al was about 2 to 3.5 times as high as published even without it. TiN, HfN, TaC and NbC, which were checked for their high values, were 4 to 9 times as high as published lattice parts.", "The strongest bonds set the cubic forces' share, which says little of a loosely held atom.", "The carriers' medians are weighted by the heat that each mode carries, and that of the free path needn't be the product of the other two. These medians follow whichever modes still carry the heat, so more scattering can raise them.", "Branches are counted from the lowest at each wavevector.", "The phonons' mesh has 675 wavevectors, and a listed mode's share of the heat is that of all its equivalent wavevectors together. The modes nearest Γ also stand for the longer waves that the mesh misses, so their shares, and those of the lowest frequencies, depend on the mesh.", "Tunnelling between branches is in the conductivity, and is left out of the shares of the heat and of the medians.", "The grains' walls are taken to scatter every phonon. The values by axis within one grain have the bulk crystal's tunnelling.", "The heat capacity and the diffusivity too are the vibrations' alone.", "The supercells' electrons are smeared by 0.2 eV, which weakens any anomaly that comes from the Fermi surface.", "Wavevectors q are in the reciprocal axes of the conventional cell.", "The remaining notes are on the crystal's structure and ground state.", "r²SCAN puts Cu's and Ag's filled d levels too high, so such a compound's gap is typically 0.6 to 1.1 eV too narrow, and can close."], "structure": {"cell": {"a": 11.521, "b": 3.723, "c": 5.409}, "sites": [["Cu", "4c", 0.1551, 0.25, 0.1083], ["P", "4c", 0.0109, 0.25, 0.3727], ["Se", "4c", 0.336, 0.25, 0.3279]], "relaxed_in": "r²SCAN", "starting_structure": "a guess, made by putting other elements into another crystal's structure, and relaxing or resizing it with learned potentials"}, "values": {"conductivity_W_per_m_K": 6.8, "conductivity_by_axis_W_per_m_K": {"a": 6.8, "b": 7.0, "c": 6.7}, "isotopically_pure_conductivity_W_per_m_K": 6.9, "conductivity_in_100_nm_grains_W_per_m_K": 4.0, "conductivity_by_axis_within_one_100_nm_grain_W_per_m_K": {"a": 3.6, "b": 4.8, "c": 3.5}, "frequency_below_which_heat_is_carried_in_100_nm_grains_cm-1": {"50%": 65, "90%": 150}, "percent_of_heat_by_the_lowest_three_branches_in_100_nm_grains": 43, "lattice_thermal_diffusivity_mm2_per_s": 3.5, "isochoric_heat_capacity_MJ_per_m3_K": 1.96, "heat_carriers": {"median_free_path_nm": 56, "median_speed_km_per_s": 2.3, "median_lifetime_ps": 19, "percent_of_heat_capacity_that_carries_half_the_heat": 0.95}, "frequency_below_which_heat_is_carried_cm-1": {"50%": 47, "90%": 118}, "percent_of_heat_by_frequency_cm-1": {"0 to 20": 11, "20 to 40": 32, "40 to 60": 20, "60 to 80": 15, "80 to 100": 8, "100 to 120": 5, "120 to 140": 2, "140 to 160": 2, "160 to 180": 1, "over 180": 4}, "percent_of_heat_by_branch": {"1": 21, "2": 25, "3": 14, "4": 8, "5": 4, "6": 4, "7 to 36": 23}, "modes_that_carry_the_most_heat": [{"branch": 2, "at": "q = (1/5, 0, 0)", "equivalent_wavevectors": 2, "frequency_cm-1": 17, "speed_km_per_s": 3.0, "lifetime_ps": 250, "percent_of_heat": 3.0}, {"branch": 2, "at": "q = (0, 0, 1/9)", "equivalent_wavevectors": 2, "frequency_cm-1": 20, "speed_km_per_s": 2.9, "lifetime_ps": 210, "percent_of_heat": 3.0}, {"branch": 2, "at": "q = (0, 1/15, 1/9)", "equivalent_wavevectors": 4, "frequency_cm-1": 23, "speed_km_per_s": 2.6, "lifetime_ps": 160, "percent_of_heat": 2.7}, {"branch": 3, "at": "q = (0, 0, 1/9)", "equivalent_wavevectors": 2, "frequency_cm-1": 32, "speed_km_per_s": 4.6, "lifetime_ps": 69, "percent_of_heat": 2.5}, {"branch": 2, "at": "q = (1/5, 0, 1/9)", "equivalent_wavevectors": 4, "frequency_cm-1": 24, "speed_km_per_s": 2.6, "lifetime_ps": 140, "percent_of_heat": 2.5}, {"branch": 3, "at": "q = (1/5, 1/15, 0)", "equivalent_wavevectors": 4, "frequency_cm-1": 39, "speed_km_per_s": 4.8, "lifetime_ps": 43, "percent_of_heat": 2.4}, {"branch": 1, "at": "q = (0, 1/15, 0)", "equivalent_wavevectors": 2, "frequency_cm-1": 12, "speed_km_per_s": 2.1, "lifetime_ps": 390, "percent_of_heat": 2.3}, {"branch": 4, "at": "q = (1/5, 0, 1/9)", "equivalent_wavevectors": 4, "frequency_cm-1": 47, "speed_km_per_s": 5.1, "lifetime_ps": 34, "percent_of_heat": 2.3}], "heat_capacity_weighted_anharmonic_linewidth_percent_of_frequency": 1.6, "cubic_forces_at_classical_thermal_displacements_percent_of_harmonic": 21, "four_phonon_percent_of_heat_carrying_phonons_scattering": 9, "tunnelling_percent_of_conductivity": 2}, "ground_state": {"method": "r²SCAN", "program": "dft", "energy_above_hull_meV_per_atom": 6, "magnetic_order": "none"}, "notes_on_the_results": {"notes": ["The conductivity would be 10% higher without four-phonon scattering, and 1% lower in the relaxation-time approximation.", "Our own correction for the longest sound waves, which phono3py's mesh samples poorly, gives 14% of the conductivity.", "By the fitted force constants, the lowest optical mode at Γ is 46 cm⁻¹, moving the atoms mostly along b, with 43% of its kinetic energy on Se, 42% on Cu and 14% on P; and the lowest mode of the waves that double the cell, at q = (1/2, 0, 0), is 28 cm⁻¹, moving the atoms mostly along b, with 45% of its kinetic energy on Se, 38% on Cu and 17% on P. Under 40 cm⁻¹ the fit can be off by tens of cm⁻¹, and can hide a weak instability.", "A separate calculation of its harmonic spectrum, by frozen waves, found no imaginary mode at its own wavevectors."]}, "run_times": {"this_property": ["Drawing of randomly displaced supercells: 1 s on 4 vCPUs (AMD EPYC).", "r²SCAN single point, 122 runs: from 18 s (36 atoms, 24 k-points) to 89 s (48 atoms, 36 k-points) on 16 vCPUs (AMD EPYC), summing to 87 min.", "phono3py and FourPhonon, phonon Boltzmann transport with three-phonon scattering and randomly sampled four-phonon processes, after a fit of force constants to given forces (12 atoms, 675 three-phonon q-points): 3.5 min on 16 vCPUs (Intel Xeon).", "Together these used 24 vCPU-hours."]}}